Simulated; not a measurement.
{"step": "NiCp2* + O* → Ni(cyclo[CCHCHCHCH])(Cp)* + OH*", "abbreviations": {"Cp": "cyclopentadienyl, C5H5"}, "face": "Ni(111)", "about": "Part of a network of reactions for the thermal atomic layer deposition of Ni on itself. The slab was cut from the crystal at rev-vdW-DF2's lattice (a = 3.497 Å), and is 6.1 Å thick, with its lowest 50% of atoms held. It's a magnet in rev-vdW-DF2, with up to 0.7 μB on an atom, and the learned potentials that proposed its structures take no spin. In rev-vdW-DF2's tests of this slab with Cl, CO and an adatom, a finer k-mesh than the energies' moved an energy of adsorption by up to 0.01 eV (0.8%), a wider cell (where the site was the same) by 0.007 eV (0.4%), and more held layers by 0.01 eV (0.6%), where the percentages are of those energies' mean size. r²SCAN+rVV10 makes the clean slab a stronger magnet than rev-vdW-DF2 does (0.81 μB an atom against 0.65), and can stand apart on it: counted from CH₄ and H₂, it puts a C atom 0.48 eV higher, against at most 0.13 on the pure metals without spin.", "method": "Plane-wave PAW DFT in our DFT code. rev-vdW-DF2 made the structures and vibrations, from starts that learned potentials proposed, and r²SCAN+rVV10, optB88-vdW and RPBE are single points on those structures. optB88-vdW is close kin to rev-vdW-DF2, so their agreement shows little, and RPBE has no dispersion, so it binds large fragments too weakly. A star marks what is adsorbed. Each fragment is alone in its cell on a clean face, where a film that grows is crowded and rough. Energies are electronic, with no zero-point energy unless they say so. The slab is Ni100, with its lowest 50 atoms held, in a cell of 1.32 nm² by 25 Å, with a dipole correction. Its k-mesh is 2×2 shifted for structures and 2×2 shifted for energies, which are extrapolated from a Gaussian smearing of 0.2 eV. Each energy had a search for lower electronic states. rev-vdW-DF2's also tested for a magnet, and the other methods have spin only where it found one. Wavenumbers are with the slab held still, so by the reduced mass the stretch of a bond to one of its atoms is too low, by up to about half where that atom is much the lighter. Reactants and products are each at their lowest found, and apart, from runs that aren't among those timed here. For a metal complex that any cycle doses, a whole silane, H2, O2, O3 and N2O, that is only among the forms in which it lands from the gas. Atoms count as bonded within 1.22 times the sum of their covalent radii plus 0.1 Å, and hollows of different stacking aren't told apart.", "search": "The learned potential PET-MAD began 18 scans and 40 guesses with the bonds half made, and refined the lowest, which it also tried at 24 other places. Another learned potential climbed from 32 copies of the lowest tops. DFT tried 3 of the lowest paths, and a lower one may exist. Moves between sites and conformers are taken to be faster than the step. One calculator jumped between all these structures, which is the likely cause of any warning on its trajectory's energy.", "known_errors": ["Against 15 barriers of small molecules on Ru, Rh, Ir and NiAl, derived from measurements (three are those of functionals that match molecular beams, one of them RPBE), the mean absolute error was 0.41 eV (46% of the mean size) in rev-vdW-DF2, 0.50 (55%) in r²SCAN+rVV10, 0.35 (39%) in optB88-vdW and 0.16 (18%) in RPBE. On average rev-vdW-DF2 put the 7 from the gas 0.56 eV (77%) too low, the 5 splittings on the surface 0.29 eV (31%) too low and the 3 recombinations 0.28 eV (22%) too high. In rev-vdW-DF2, 29 differences between them of over 0.2 eV (0.87 on average) were 58% off, and 86% had the right sign. So rev-vdW-DF2 missed our pass mark (0.2 eV and 25%, with differences under 50% off and 85% right in sign). RPBE met it. Trends between faces are barely tested. No measured case had a halogen, a precursor or a large ligand, or was on Mo or a silicide.", "In all 26 whole reactions that were checked against tabulated enthalpies (of metal halides, carbonyls and RuO₄), all four methods put the way from the gaseous precursor to the film too far uphill, by a mean 1.6 to 1.9 eV a molecule (47% to 57% of the mean size). Their spread doesn't show this error, and how it's shared among the steps is unknown.", "A random 162 steps were searched again on PET-MAD alone, about three times as hard and from another seed. In rev-vdW-DF2 its top was over 0.1 eV lower (about 14% of a typical barrier) in 24, and that much higher in 11. Only 10 of the lower ones were converged saddles that lead to the products, and those were at most 0.5 eV lower.", "As a test of the program alone, VASP made r²SCAN+rVV10 single points on the same structures for 1099 steps of smaller fragments without spin. Its barriers differed from our DFT code's by a mean 0.004 eV (0.6% of their mean size), and by at most 0.03."], "outcome": "The top is a saddle that was converged on DFT's forces, with a negative curvature along its mode. DFT relaxations from its two sides gave the structures before and after it. Those could stop at 0.05 eV/Å, so either may be a shelf and no true minimum.", "top_above_the_reactants_eV": {"rev-vdW-DF2": 1.12, "r²SCAN+rVV10": 1.09, "optB88-vdW": 1.17, "RPBE": 1.32, "range": "0.23 eV, 20% of their mean size (0.08 eV without RPBE)"}, "reaction_energy_eV": {"rev-vdW-DF2": -1.65, "r²SCAN+rVV10": -1.94, "optB88-vdW": -1.64, "RPBE": -1.03, "range": "0.91 eV, 58% of their mean size (0.30 eV without RPBE)", "signs": "agree"}, "rates": {"about": "By transition-state theory, at kT/h over the highest in free energy of the top and the two sides, with no tunnelling, diffusion or count of equivalent paths. Where two fragments meet, a constant is per site, and is to be multiplied by both coverages. The adsorbate's atoms vibrate harmonically on a rigid slab, with imaginary modes and those under 50 cm⁻¹ raised to that, which understates the entropy of what is loosely bound.", "°C": [200, 300, 400], "forward": {"rev-vdW-DF2_zero_point_change_to_the_top_eV": -0.18, "rev-vdW-DF2_prefactor_over_the_top_at_300_°C_per_s": "2.8e+12", "log10_rate_constant_per_s": {"rev-vdW-DF2": [2.5, 4.2, 5.5], "r²SCAN+rVV10": [2.8, 4.5, 5.7], "optB88-vdW": [1.9, 3.7, 5.1], "RPBE": [0.3, 2.5, 4.0], "range": [2.5, 2.0, 1.7], "range_without_RPBE": [0.9, 0.8, 0.6]}}, "backward": {"rev-vdW-DF2_zero_point_change_to_the_top_eV": -0.19, "rev-vdW-DF2_prefactor_over_the_top_at_300_°C_per_s": "2.1e+13", "log10_rate_constant_per_s": {"rev-vdW-DF2": [-14.2, -9.4, -6.0], "r²SCAN+rVV10": [-17.0, -11.6, -7.9], "optB88-vdW": [-14.6, -9.7, -6.2], "RPBE": [-9.6, -5.6, -2.7], "range": [7.4, 6.0, 5.2], "range_without_RPBE": [2.8, 2.2, 1.9]}}}, "in_rev-vdW-DF2": {"apart": {"NiCp2*": "C to 1 Ni (×5)", "O*": "O to 3 Ni", "Ni(cyclo[CCHCHCHCH])(Cp)*": "Ni to 3 Ni; C to 2 Ni; C to 1 Ni (×4)", "OH*": "O to 3 Ni"}, "along_the_path": {"before": {"eV_against_the_top_on_the_structures_mesh": -1.18, "parting_C12–H13_Å": 1.09, "forming_H13–O22_Å": 3.32, "bonded": "C to 1 Ni (×5); O to 3 Ni"}, "top": {"eV_against_the_top_on_the_structures_mesh": 0.0, "parting_C12–H13_Å": 1.48, "forming_H13–O22_Å": 1.26, "bonded": "C to 1 Ni (×4); C to 2 Ni; O to 3 Ni"}, "after": {"eV_against_the_top_on_the_structures_mesh": -0.53, "parting_C12–H13_Å": 2.97, "forming_H13–O22_Å": 0.99, "bonded": "C to 1 Ni (×5); O to 3 Ni"}}, "at_the_top": {"bonds_to_the_slab_Å": {"C12–Ni(s)": [1.97], "C14–Ni(s)": [2.18], "C16–Ni(s)": [2.07], "C18–Ni(s)": [2.11], "C20–Ni(s)": [2.15, 2.3], "O22–Ni(s)": [1.88, 1.92, 1.97]}, "own_bonds_Å": {"Ni1–C2": 2.09, "Ni1–C4": 2.12, "C2–C4": 1.44, "Ni1–C6": 2.11, "C4–C6": 1.42, "Ni1–C8": 2.09, "C6–C8": 1.45, "Ni1–C10": 2.12, "C2–C10": 1.43, "C8–C10": 1.42, "Ni1–C12": 1.88, "Ni1–C14": 2.04, "C12–C14": 1.48, "C14–C16": 1.47, "C16–C18": 1.43, "C12–C20": 1.47, "C18–C20": 1.47, "H13–O22": 1.26}, "bader_charge_e": -0.95, "bader_charges_e": {"Ni1": 0.58, "C2": -0.11, "C4": -0.09, "C6": -0.11, "C8": -0.11, "C10": -0.09, "C12": -0.38, "C14": -0.25, "C16": -0.1, "C18": -0.12, "C20": -0.16, "O22": -1.0}, "work_function_eV": {"clean": 5.34, "with_it": 4.39}, "d_band_centre_of_the_bonded_atoms_when_clean_eV": -1.46, "moment_of_the_cell_μB": {"clean": 64.57, "with_it": 62.9}, "largest_move_of_a_slab_atom_Å": 0.18, "wavenumbers_cm-1": "1449i 39 42 45 71 88 94 105 190 207 264 276 312 326 331 348 384 442 462 545 559 561 592 694 729 750 763 774 776 801 803 813 814 862 869 875 878 918 946 968 979 1004 1019 1028 1035 1038 1107 1132 1205 1225 1244 1287 1312 1320 1321 1392 1422 2721 3046 3075 3086 3132 3134 3144 3150 3159", "structure_Å": "Ni1 0.00 0.00 3.47; C2 -0.76 1.47 4.75; H3 -0.75 2.53 4.51; C4 -1.82 0.55 4.41; H5 -2.73 0.80 3.86; C6 -1.42 -0.74 4.84; H7 -1.98 -1.66 4.70; C8 -0.13 -0.62 5.46; H9 0.44 -1.44 5.89; C10 0.26 0.75 5.44; H11 1.18 1.16 5.84; C12 1.07 0.22 1.95; H13 -0.06 1.18 1.87; C14 0.85 -1.23 2.09; H15 -0.11 -1.79 1.94; C16 2.16 -1.88 2.13; H17 2.33 -2.89 2.52; C18 3.17 -0.87 2.04; H19 4.18 -0.99 2.43; C20 2.53 0.45 1.90; H21 2.97 1.35 2.34; O22 -0.89 1.91 1.28; Ni(s) 1.45 0.58 0.04; Ni(s) 0.21 -1.65 0.05; Ni(s) 2.74 -1.70 0.15; Ni(s) 3.90 0.53 0.06; Ni(s) -1.07 0.50 -0.02; Ni(s) -2.28 2.67 0.12; Ni(s) 0.24 2.74 0.03"}}, "notes": ["NiCp2* is taken as it lands from the gas, with no full bond from its Ni to the slab. A form with one may be much lower, and may be the one in which it lands on another face.", "Whatever has over nine atoms other than H is in a wider cell than the rest. Each energy is taken against its own cell's clean slab."], "doubts": ["Some of these results are doubtful; see the notes after them."], "notes_on_the_results": {"doubts": ["Ni(cyclo[CCHCHCHCH])(Cp)* has a ring that lies on the slab, and holds its Ni by only one carbon, so it's well on the way to splitting."]}, "run_times": ["a search for a fragment's poses with the learned potential PET-MAD (121 atoms): 1,142 s on 16 vCPUs (Intel Xeon).", "a search for a step's saddles with the learned potential PET-MAD (122 atoms): 3,630 s on 16 vCPUs (AMD EPYC).", "rev-vdW-DF2 search for a saddle and its ends in our DFT code, with the learned potential PET-MAD choosing the steps, 2 runs (122 atoms): 3,153 to 4,050 s each on 16 vCPUs (AMD EPYC).", "rev-vdW-DF2 relaxation of a slab in our DFT code (100 atoms): 535 s on 16 vCPUs (Intel Xeon).", "rev-vdW-DF2 single point on a slab in our DFT code, with a search for lower electronic states, 3 runs (100 to 122 atoms): 339 to 577 s each on 16 vCPUs (AMD EPYC, Intel Xeon).", "r²SCAN+rVV10 single point on a slab in our DFT code, with a search for lower electronic states, 2 runs (100 to 122 atoms): 732 to 2,619 s each on 16 vCPUs (Intel Xeon).", "optB88-vdW single point on a slab in our DFT code, with a search for lower electronic states, 2 runs (100 to 122 atoms): 521 to 526 s each on 16 vCPUs (AMD EPYC, Intel Xeon).", "RPBE single point on a slab in our DFT code, with a search for lower electronic states, 2 runs (100 to 122 atoms): 364 to 389 s each on 16 vCPUs (Intel Xeon).", "searches for saddles and their ends with a learned potential, and not DFT (122 atoms): 13 s on one shared H100.", "rev-vdW-DF2 force constants of an adsorbate by finite differences in our DFT code, 4 runs (122 atoms): 1,599 to 7,949 s each on 16 vCPUs (AMD EPYC, Intel Xeon)."]}